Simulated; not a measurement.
{"formula": "Cu12Al3Ge", "space_group": "P4/mmm", "property": "Bader charges", "method": {"name": "r²SCAN, with Bader's analysis of the density", "program": "our DFT code", "known_error": "In our tests on over 100 crystals, our DFT code's and VASP's mean charges of an element differed by 0.01 e in the median, and by about 0.3 e at most, in perchlorates, where our DFT code's match a calculation with all the electrons."}, "notes": ["Sites are numbered by element in the order of the structure's list, and are given only where an element's atoms differ by 0.05 e or more.", "A Bader charge is not an oxidation state: in a salt it's usually smaller, and in an alloy it also counts how the atoms share the space.", "Our own script averages the atoms' charges, and gives any maximum of the density on a bond between two like atoms of a non-metal or metalloid to those atoms.", "Electrons between the atoms, as in an electride, count as an atom's unless the density has a maximum there."], "structure": {"cell": {"a": 3.648, "c": 14.589}, "sites": [["Cu", "1a", 0, 0, 0], ["Cu", "1b", 0, 0, 0.5], ["Cu", "2g", 0, 0, 0.2503], ["Cu", "4i", 0, 0.5, 0.1247], ["Cu", "4i", 0, 0.5, 0.3742], ["Al", "1c", 0.5, 0.5, 0], ["Al", "2h", 0.5, 0.5, 0.2489], ["Ge", "1d", 0.5, 0.5, 0.5]], "relaxed_in": "r²SCAN", "starting_structure": "a calculated one from the Alexandria database"}, "values": {"mean_charges_e": {"Cu": -0.39, "Al": 1.61, "Ge": -0.13}, "charges_of_unlike_sites_e": {"Cu1": -0.53, "Cu2": 0.02, "Cu3": -0.51, "Cu4": -0.54, "Cu5": -0.25}, "mean_basin_volumes_Å3": {"Cu": 13.1, "Al": 7.2, "Ge": 14.7}}, "ground_state": {"method": "r²SCAN", "program": "our DFT code", "energy_above_hull_meV_per_atom": 20, "magnetic_order": "none"}, "run_times": {"this_property": ["Our DFT code, r²SCAN single point with Bader charges (16 atoms, 1,176 k-points): 23 s on 16 vCPUs (AMD EPYC)."]}}